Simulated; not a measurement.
{"series": "Monolayers with Nb on the site of a cation beside a vacancy on the site of an anion", "what_changes": "the host", "about": "These values are gathered from the members' own records, and the series may have further members that aren't given here. A pair of members is compared in the methods that have both. The methods disagree on it if two put it in opposite orders, each by more than any stated margin, and it's otherwise too close to tell if one is within that margin. Signs are counted likewise. A percentage is null where the mean size is within the margin. Agreement between methods doesn't show that they're right.", "quantities": [{"quantity": "the neutral defect's formation energy, with every element from its own phase, in eV", "methods_and_checks": ["Plane-wave DFT, of single defects or pairs in free-standing monolayers, in cells of 72 to 252 sites at Γ, with no spin–orbit coupling. Each charge's lowest shape and spin was searched for, and charged cells are corrected to a lone defect. HSE06, r²SCAN+rVV10 and rev-vdW-DF2 are relaxed on their own lattices. The screened hybrid, whose exact exchange follows the sheet's screening, is a single point on HSE06's structure. X_Y is X on a site of Y, v a vacancy, ad an adatom and i an interstitial. The levels missed their lab check, by about 15% of the gap against 12 that were measured on substrates, and ordered those no better than chance. HSE06's type of doping was right in 24 of 26 cases. No formation energy was checked against a measurement."], "members": [{"member": "Nb_Mo–v_S in MoS₂", "HSE06": 2.28, "r²SCAN+rVV10": 2.38, "rev-vdW-DF2": 2.47}, {"member": "Nb_W–v_S in WS₂", "HSE06": 2.39, "r²SCAN+rVV10": 2.37, "rev-vdW-DF2": 2.41}, {"member": "Nb_W–v_Se in WSe₂", "note": "In rev-vdW-DF2 a carrier spreads over the cell, unlike in HSE06.", "HSE06": 1.93, "r²SCAN+rVV10": 1.86, "rev-vdW-DF2": 1.84}, {"member": "Nb_Mo–v_Se in MoSe₂", "HSE06": 2.18, "r²SCAN+rVV10": 2.25, "rev-vdW-DF2": 2.23}, {"member": "Nb_Mo–v_Te in MoTe₂", "HSE06": 1.86, "r²SCAN+rVV10": 1.88, "rev-vdW-DF2": 1.88}, {"member": "Nb_B–v_N in h-BN", "note": "The defect bends or strains the whole cell, so its energies depend on the cell's size, and a substrate would change them.", "HSE06": 9.47, "r²SCAN+rVV10": 9.69, "rev-vdW-DF2": 9.52}, {"member": "Nb_Hf–v_S in HfS₂", "note": "The defect overlaps its images, so this value depends on the cell's size. In r²SCAN+rVV10 it moves by +0.13 eV from Γ to the zone's boundary.", "HSE06": 5.4, "r²SCAN+rVV10": 5.63, "rev-vdW-DF2": 5.16}, {"member": "Nb_Zr–v_S in ZrS₂", "note": "The defect overlaps its images, so this value depends on the cell's size. In r²SCAN+rVV10 it moves by +0.12 eV from Γ to the zone's boundary.", "HSE06": 5.0, "r²SCAN+rVV10": 5.22, "rev-vdW-DF2": 4.74}, {"member": "Nb_Hf–v_Se in HfSe₂", "note": "The defect overlaps its images, so this value depends on the cell's size. In r²SCAN+rVV10 it moves by +0.23 eV from Γ to the zone's boundary.", "HSE06": 4.9, "r²SCAN+rVV10": 5.07, "rev-vdW-DF2": 4.5}, {"member": "Nb_Zr–v_Se in ZrSe₂", "note": "The defect overlaps its images, so this value depends on the cell's size. In r²SCAN+rVV10 it moves by +0.24 eV from Γ to the zone's boundary. In rev-vdW-DF2 a carrier spreads over the cell, unlike in HSE06.", "HSE06": 4.59, "r²SCAN+rVV10": 4.77, "rev-vdW-DF2": 4.09}, {"member": "Nb_Pt–v_Se in PtSe₂", "note": "Its reservoir is a metal that HSE06 suits poorly. The defect overlaps its images, so this value depends on the cell's size. In r²SCAN+rVV10 it moves by +0.20 eV from Γ to the zone's boundary.", "HSE06": 1.14, "r²SCAN+rVV10": 1.06, "rev-vdW-DF2": 1.09}, {"member": "Nb_Mo–v_S in MoSSe", "HSE06": 2.34, "r²SCAN+rVV10": 2.45, "rev-vdW-DF2": 2.52}, {"member": "Nb_W–v_S in WSSe", "HSE06": 2.36, "r²SCAN+rVV10": 2.38, "rev-vdW-DF2": 2.43}, {"member": "Nb_W–v_Te in WTe₂", "HSE06": 1.22, "r²SCAN+rVV10": 1.14, "rev-vdW-DF2": 1.19}], "agreement": {"margin": 0.1, "all methods": {"on_each_member's_sign": {"agree": 14, "disagree": 0}, "on_each_pair's_order": {"agree": 81, "disagree": 0, "too_close_to_tell": 10}}, "r²SCAN+rVV10 against HSE06": {"on_each_member's_sign": {"agree": 14, "disagree": 0}, "on_each_pair's_order": {"agree": 81, "disagree": 0, "too_close_to_tell": 10}, "mean_difference": 0.0779, "mean_absolute_difference_as_percent_of_the_mean_size": 3.4, "mean_absolute_difference_in_changes_between_members_as_percent_of_their_mean_size": 5.7}, "rev-vdW-DF2 against HSE06": {"on_each_member's_sign": {"agree": 14, "disagree": 0}, "on_each_pair's_order": {"agree": 81, "disagree": 0, "too_close_to_tell": 10}, "mean_difference": -0.0707, "mean_absolute_difference_as_percent_of_the_mean_size": 4.6, "mean_absolute_difference_in_changes_between_members_as_percent_of_their_mean_size": 9.9}}}, {"quantity": "the (+1/0) level, in eV above the middle of each method's own gap", "methods_and_checks": ["Plane-wave DFT, of single defects or pairs in free-standing monolayers, in cells of 72 to 252 sites at Γ, with no spin–orbit coupling. Each charge's lowest shape and spin was searched for, and charged cells are corrected to a lone defect. HSE06, r²SCAN+rVV10 and rev-vdW-DF2 are relaxed on their own lattices. The screened hybrid, whose exact exchange follows the sheet's screening, is a single point on HSE06's structure. X_Y is X on a site of Y, v a vacancy, ad an adatom and i an interstitial. The levels missed their lab check, by about 15% of the gap against 12 that were measured on substrates, and ordered those no better than chance. HSE06's type of doping was right in 24 of 26 cases. No formation energy was checked against a measurement."], "members": [{"member": "Nb_Mo–v_S in MoS₂", "note": "HSE06's gap is 2.22 eV.", "HSE06": -1.3, "screened hybrid": -1.26, "r²SCAN+rVV10": -1.16}, {"member": "Nb_W–v_S in WS₂", "note": "HSE06's gap is 2.36 eV.", "HSE06": -1.44, "screened hybrid": -1.4, "r²SCAN+rVV10": -1.25}, {"member": "Nb_W–v_Se in WSe₂", "note": "HSE06's gap is 2.08 eV. The defect overlaps its images, so this value depends on the cell's size.", "HSE06": -1.31, "screened hybrid": -1.25}, {"member": "Nb_Mo–v_Se in MoSe₂", "note": "No such level was found in or near the gap."}, {"member": "Nb_Mo–v_Te in MoTe₂", "note": "HSE06's gap is 1.57 eV. At the charge +1, r²SCAN+rVV10 has another shape or spin than HSE06, and rev-vdW-DF2 starts from that. At the charge +1 the carrier is lower when spread over the cell in HSE06 and r²SCAN+rVV10, where a higher state that holds it is counted.", "HSE06": -1.0, "screened hybrid": -1.0, "r²SCAN+rVV10": -0.83, "rev-vdW-DF2": -0.77}, {"member": "Nb_B–v_N in h-BN", "note": "HSE06's gap is 5.67 eV.", "HSE06": -1.42, "screened hybrid": -1.19, "r²SCAN+rVV10": -1.61, "rev-vdW-DF2": -1.49}, {"member": "Nb_Hf–v_S in HfS₂", "note": "HSE06's gap is 2.18 eV.", "HSE06": 0.51, "screened hybrid": 0.47, "r²SCAN+rVV10": 0.38, "rev-vdW-DF2": 0.29}, {"member": "Nb_Zr–v_S in ZrS₂", "note": "HSE06's gap is 2.05 eV.", "HSE06": 0.55, "screened hybrid": 0.51, "r²SCAN+rVV10": 0.45, "rev-vdW-DF2": 0.34}, {"member": "Nb_Hf–v_Se in HfSe₂", "note": "HSE06's gap is 1.36 eV.", "HSE06": 0.19, "screened hybrid": 0.15, "r²SCAN+rVV10": 0.11, "rev-vdW-DF2": 0.04}, {"member": "Nb_Zr–v_Se in ZrSe₂", "note": "HSE06's gap is 1.21 eV. In rev-vdW-DF2 a carrier spreads over the cell, unlike in HSE06.", "HSE06": 0.23, "screened hybrid": 0.2, "r²SCAN+rVV10": 0.15, "rev-vdW-DF2": 0.07}, {"member": "Nb_Pt–v_Se in PtSe₂", "note": "HSE06's gap is 1.98 eV.", "HSE06": -0.3, "screened hybrid": -0.19, "r²SCAN+rVV10": -0.15, "rev-vdW-DF2": -0.04}, {"member": "Nb_Mo–v_S in MoSSe", "note": "HSE06's gap is 2.10 eV.", "HSE06": -1.18, "screened hybrid": -1.14, "r²SCAN+rVV10": -1.06, "rev-vdW-DF2": -1.05}, {"member": "Nb_W–v_S in WSSe", "note": "HSE06's gap is 2.24 eV.", "HSE06": -1.34, "screened hybrid": -1.28, "r²SCAN+rVV10": -1.19, "rev-vdW-DF2": -1.15}, {"member": "Nb_W–v_Te in WTe₂", "note": "HSE06's gap is 1.53 eV. In r²SCAN+rVV10 with spin–orbit coupling a carrier spreads over the cell, unlike in HSE06.", "HSE06": -0.88, "screened hybrid": -1.03, "r²SCAN+rVV10": -0.86, "rev-vdW-DF2": -0.95}], "agreement": {"margin": 0.1, "all methods": {"on_each_member's_sign": {"agree": 10, "disagree": 0, "too_close_to_tell": 3}, "on_each_pair's_order": {"agree": 61, "disagree": 2, "too_close_to_tell": 15}}, "screened hybrid against HSE06": {"on_each_member's_sign": {"agree": 13, "disagree": 0}, "on_each_pair's_order": {"agree": 66, "disagree": 0, "too_close_to_tell": 12}, "mean_difference": 0.0215, "mean_absolute_difference_as_percent_of_the_mean_size": 7.6, "mean_absolute_difference_in_changes_between_members_as_percent_of_their_mean_size": 11.3}, "r²SCAN+rVV10 against HSE06": {"on_each_member's_sign": {"agree": 12, "disagree": 0}, "on_each_pair's_order": {"agree": 57, "disagree": 0, "too_close_to_tell": 9}, "mean_difference": 0.03, "mean_absolute_difference_as_percent_of_the_mean_size": 14.7, "mean_absolute_difference_in_changes_between_members_as_percent_of_their_mean_size": 17.4}, "rev-vdW-DF2 against HSE06": {"on_each_member's_sign": {"agree": 7, "disagree": 0, "too_close_to_tell": 3}, "on_each_pair's_order": {"agree": 38, "disagree": 1, "too_close_to_tell": 6}, "mean_difference": -0.007, "mean_absolute_difference_as_percent_of_the_mean_size": 22.2, "mean_absolute_difference_in_changes_between_members_as_percent_of_their_mean_size": 23.9}}}, {"quantity": "the (0/-1) level, in eV above the middle of each method's own gap", "methods_and_checks": ["Plane-wave DFT, of single defects or pairs in free-standing monolayers, in cells of 72 to 252 sites at Γ, with no spin–orbit coupling. Each charge's lowest shape and spin was searched for, and charged cells are corrected to a lone defect. HSE06, r²SCAN+rVV10 and rev-vdW-DF2 are relaxed on their own lattices. The screened hybrid, whose exact exchange follows the sheet's screening, is a single point on HSE06's structure. X_Y is X on a site of Y, v a vacancy, ad an adatom and i an interstitial. The levels missed their lab check, by about 15% of the gap against 12 that were measured on substrates, and ordered those no better than chance. HSE06's type of doping was right in 24 of 26 cases. No formation energy was checked against a measurement."], "members": [{"member": "Nb_Mo–v_S in MoS₂", "note": "HSE06's gap is 2.22 eV.", "HSE06": -0.24, "screened hybrid": -0.25, "r²SCAN+rVV10": -0.22, "rev-vdW-DF2": -0.29}, {"member": "Nb_W–v_S in WS₂", "note": "HSE06's gap is 2.36 eV. In r²SCAN+rVV10 with spin–orbit coupling a carrier spreads over the cell, unlike in HSE06.", "HSE06": -0.53, "screened hybrid": -0.49, "r²SCAN+rVV10": -0.43, "rev-vdW-DF2": -0.44}, {"member": "Nb_W–v_Se in WSe₂", "note": "HSE06's gap is 2.08 eV. In rev-vdW-DF2 and r²SCAN+rVV10 with spin–orbit coupling a carrier spreads over the cell, unlike in HSE06.", "HSE06": -0.49, "screened hybrid": -0.45, "r²SCAN+rVV10": -0.4, "rev-vdW-DF2": -0.38}, {"member": "Nb_Mo–v_Se in MoSe₂", "note": "HSE06's gap is 1.98 eV.", "HSE06": -0.35, "screened hybrid": -0.34, "r²SCAN+rVV10": -0.3, "rev-vdW-DF2": -0.34}, {"member": "Nb_Mo–v_Te in MoTe₂", "note": "HSE06's gap is 1.57 eV.", "HSE06": -0.24, "screened hybrid": -0.2, "r²SCAN+rVV10": -0.19, "rev-vdW-DF2": -0.21}, {"member": "Nb_B–v_N in h-BN", "note": "HSE06's gap is 5.67 eV.", "HSE06": 1.74, "screened hybrid": 1.93, "r²SCAN+rVV10": 1.36, "rev-vdW-DF2": 1.46}, {"member": "Nb_Hf–v_S in HfS₂", "note": "HSE06's gap is 2.18 eV. At the charge -1 the carrier is lower when spread over the cell in HSE06 and r²SCAN+rVV10, where a higher state that holds it is counted.", "HSE06": 1.36, "screened hybrid": 1.3, "r²SCAN+rVV10": 1.13}, {"member": "Nb_Zr–v_S in ZrS₂", "note": "No such level was found in or near the gap."}, {"member": "Nb_Hf–v_Se in HfSe₂", "note": "HSE06's gap is 1.36 eV. At the charge -1 the carrier is lower when spread over the cell in HSE06 and r²SCAN+rVV10, where a higher state that holds it is counted.", "HSE06": 1.05, "screened hybrid": 1.0, "r²SCAN+rVV10": 0.87}, {"member": "Nb_Zr–v_Se in ZrSe₂", "note": "No such level was found in or near the gap."}, {"member": "Nb_Pt–v_Se in PtSe₂", "note": "HSE06's gap is 1.98 eV.", "HSE06": 0.78, "screened hybrid": 0.84, "r²SCAN+rVV10": 0.77, "rev-vdW-DF2": 0.78}, {"member": "Nb_Mo–v_S in MoSSe", "note": "HSE06's gap is 2.10 eV.", "HSE06": -0.12, "screened hybrid": -0.12, "r²SCAN+rVV10": -0.1, "rev-vdW-DF2": -0.16}, {"member": "Nb_W–v_S in WSSe", "note": "HSE06's gap is 2.24 eV.", "HSE06": -0.39, "screened hybrid": -0.36, "r²SCAN+rVV10": -0.32, "rev-vdW-DF2": -0.35}, {"member": "Nb_W–v_Te in WTe₂", "note": "HSE06's gap is 1.53 eV. In r²SCAN+rVV10 with spin–orbit coupling a carrier spreads over the cell, unlike in HSE06.", "HSE06": -0.27, "screened hybrid": -0.23, "r²SCAN+rVV10": -0.2, "rev-vdW-DF2": -0.19}], "agreement": {"margin": 0.1, "all methods": {"on_each_member's_sign": {"agree": 11, "disagree": 0, "too_close_to_tell": 1}, "on_each_pair's_order": {"agree": 50, "disagree": 0, "too_close_to_tell": 16}}, "screened hybrid against HSE06": {"on_each_member's_sign": {"agree": 12, "disagree": 0}, "on_each_pair's_order": {"agree": 57, "disagree": 0, "too_close_to_tell": 9}, "mean_difference": 0.0275, "mean_absolute_difference_as_percent_of_the_mean_size": 7.5, "mean_absolute_difference_in_changes_between_members_as_percent_of_their_mean_size": 7.6}, "r²SCAN+rVV10 against HSE06": {"on_each_member's_sign": {"agree": 11, "disagree": 0, "too_close_to_tell": 1}, "on_each_pair's_order": {"agree": 53, "disagree": 0, "too_close_to_tell": 13}, "mean_difference": -0.0275, "mean_absolute_difference_as_percent_of_the_mean_size": 16.8, "mean_absolute_difference_in_changes_between_members_as_percent_of_their_mean_size": 18.0}, "rev-vdW-DF2 against HSE06": {"on_each_member's_sign": {"agree": 10, "disagree": 0}, "on_each_pair's_order": {"agree": 30, "disagree": 0, "too_close_to_tell": 15}, "mean_difference": -0.001, "mean_absolute_difference_as_percent_of_the_mean_size": 14.2, "mean_absolute_difference_in_changes_between_members_as_percent_of_their_mean_size": 16.9}}}]}